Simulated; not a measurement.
{"formula": "GdAgGe", "space_group": "P-62m", "property": "surface energy and work function", "of": {"face": "(1 0 -1 0)", "terminations": ["Ag, with Ge at 0.52 Å beneath it as cut", "GdAgGe, with Ag at 1.55 Å beneath it as cut"]}, "method": {"name": "r²SCAN on a slab", "program": "dft", "known_error": "In our r²SCAN tests on four faces of Fe and Ni, work functions were 0.25 to 1.0 eV too low, and Fe's mean surface energy matched measurement; other magnets' are untested."}, "notes": ["The slab was started in the crystal's magnetic order, and no other was tried at the face.", "The surface stress is rough: in our test on one face of a metal, it went from 0.8 to 1.9 N/m with the mesh and the thickness.", "The moments are sizes, for each element's outermost atoms, however deep those lie. Each is within a sphere whose radius is about 0.4 of its atom's shortest bond, so a change in that bond at the face changes the value by that alone.", "The cut breaks 13.1 Gd–Ag (3.36 Å), 9.8 Ag–Ge (2.75 to 2.78 Å), 9.8 Gd–Ge (2.99 to 3.03 Å), 6.6 Ag–Ag (3.11 Å) and 6.6 Gd–Gd (3.75 Å) bonds per nm², for the two new faces together.", "The slab's two sides differ, so its energy and stress are their means, and any pair of numbers is in the order of the terminations.", "The slab is bare and stoichiometric. A learned potential (PET-OMat, with Tb for Gd) chose its cut and starting positions, from which r²SCAN relaxed it, with its middle held. A reconstruction may have been missed, and no other thickness was tried.", "The remaining notes are on the crystal's structure and ground state.", "r²SCAN can choose the wrong magnetic order in a metal."], "caution": "The crystal's structure or ground state is in some doubt; see the notes after the results.", "structure": {"cell": {"a": 7.19, "c": 4.241}, "sites": [["Gd", "3f", 0.4153, 0, 0], ["Ag", "3g", 0.7502, 0, 0.5], ["Ge", "1a", 0, 0, 0], ["Ge", "2d", "1/3", "2/3", 0.5]], "relaxed_in": "r²SCAN", "starting_structure": "a measured one from the Crystallography Open Database", "slab": {"atoms": 18, "thickness_A": 12.5, "surface_cell": {"a": 4.24, "b": 7.19, "gamma": 90.0}}}, "values": {"mean_surface_energy_J_per_m2": 1.37, "work_function_eV": [4.12, 3.47], "mean_tensile_surface_stress_averaged_over_directions_N_per_m": 0.8, "outer_atoms_move_out_from_slab_middle_A": [{"Ag": -0.17}, {"Gd": -0.07, "Ag": -0.2, "Ge": 0.05}], "moment_within_spheres_of_topmost_atoms_μB": [{"Gd": 7.09}, {"Gd": 7.11}], "their_moment_within_spheres_in_the_crystal_μB": [{"Gd": 7.1}, {"Gd": 7.09}]}, "ground_state": {"method": "r²SCAN", "program": "dft", "energy_above_hull_meV_per_atom": 0, "magnetic_order": "antiferromagnetic", "kind_of_order_is_decided_in_this_method": false}, "notes_on_the_results": {"notes": ["Another cut of this face gives 1.38 J/m², as the mean of its two sides.", "Another cut of this face gives 1.37 J/m².", "The remaining notes are on the crystal's structure and ground state.", "Learned potentials relaxed some other structures of this formula and put them higher, and DFT didn't calculate them, so one may still be lower.", "The magnetic order is undecided, since the lowest states are too close to rank with confidence."]}, "run_times": {"this_property": ["The learned potential PET-OMat, first guess at the structure, which DFT may not use (18 atoms): 13 s on 4 vCPUs (AMD EPYC).", "The learned potential PET-OMat, screening and relaxations of candidate slabs, 3 runs (at most 96 atoms): from 40 s (1 face) to 3.4 min (10 faces) on 16 vCPUs (AMD EPYC), summing to 4.8 min.", "r²SCAN relaxation in a fixed cell, 5 runs (spin-polarised, cell with vacuum): from 87 s (18 atoms, 54 k-points, 4 steps) to 7.3 min (54 atoms, 18 k-points, 5 steps) on 16 vCPUs, summing to 24 min.", "r²SCAN single point, 9 runs (spin-polarised): from 1.7 min (18 atoms, 104 k-points, cell with vacuum) to 11 min (72 atoms, 25 k-points, cell with vacuum) on 16 vCPUs (AMD EPYC), summing to 43 min.", "Together these used 19 vCPU-hours.", "These runs were for 5 cuts of its faces together."]}}